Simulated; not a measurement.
{"formula": "MnCrO3", "space_group": "P-1", "property": "lattice thermal conductivity", "of": {"temperature_K": 600}, "method": {"name": "the phonons' Boltzmann equation with three-phonon, four-phonon and isotope scattering but none by spins, and wave-like tunnelling between branches, on forces from r²SCAN+U", "program": "The DFT code, phono3py 4.13 and FourPhonon 1.3, with our own scripts for the force constants", "known_error": "In our test of r²SCAN near 300 K on 44 crystals that are bonded in three dimensions, it lay typically 13% above single crystals' measured values and 50% above polycrystals', and one in ten was off by a factor of 2. None of those was a metal or a magnet, or held hydrogen."}, "notes": ["The conductivity is a mean over directions, for the perfect lattice as it is at 0 K, whether or not that survives to this temperature.", "The force constants were fitted to the forces in 70 randomly displaced supercells, with Born charges found by perturbation theory with PBEsol+U, on the crystal as relaxed in that, with a U of 2.8 eV on Cr and 3.9 eV on Mn.", "The forces are those of the antiferromagnetic state that was calculated, at 0 K. Heat that the spins carry is left out, and so is their scattering of phonons. That scattering would lower the lattice's part, above all where the spins are disordered. In our test at 300 K, MnF₂, MnO and MnTe, and NiO and Fe₂O₃ with a U, came out at 0.7 to 1.4 times their measured conductivities, but Cr₂O₃ at 3.4 times.", "The strongest bonds set the cubic forces' share, which says little of a loosely held atom.", "The carriers' medians are weighted by the heat that each mode carries, and that of the free path needn't be the product of the other two. These medians follow whichever modes still carry the heat, so more scattering can raise them.", "Branches are counted from the lowest at each wavevector.", "The phonons' mesh has 891 wavevectors, and a listed mode's share of the heat is that of all its equivalent wavevectors together. The modes nearest Γ also stand for the longer waves that the mesh misses, so their shares, and those of the lowest frequencies, depend on the mesh.", "Tunnelling between branches is in the conductivity, and is left out of the shares of the heat and of the medians.", "The crystal is taken as perfectly ordered, and any mixing of its elements on one kind of site, as in a solid solution, would usually lower the conductivity, and greatly if their masses differ widely.", "An element's sites are numbered in the order in which the structure lists them.", "The heat capacity and the diffusivity too are the vibrations' alone.", "Wavevectors q are in the reciprocal axes of the conventional cell.", "The remaining notes are on the crystal's structure and ground state.", "In our tests on oxides, the gap in r²SCAN with a U missed measured ones by 0.5 eV on average, and was about as often too wide as too narrow.", "r²SCAN+U can choose the wrong magnetic order, or give one to a crystal that really has none.", "With a U, an order of the d orbitals can distort a crystal far more than it really does."], "caution": "The crystal's structure or ground state is in some doubt; see the notes after the results.", "values": {"conductivity_W_per_m_K": 10, "conductivity_by_axis_W_per_m_K": {"a": 11, "b": 10, "c": 12}, "principal_conductivities_W_per_m_K": [7.6, 11, 12], "isotopically_pure_conductivity_W_per_m_K": 10, "conductivity_in_100_nm_grains_W_per_m_K": 7.2, "conductivity_by_axis_within_one_100_nm_grain_W_per_m_K": {"a": 7.5, "b": 7.2, "c": 8.4}, "frequency_below_which_heat_is_carried_in_100_nm_grains_cm-1": {"50%": 128, "90%": 301}, "percent_of_heat_by_the_lowest_three_branches_in_100_nm_grains": 69, "lattice_thermal_diffusivity_mm2_per_s": 2.7, "isochoric_heat_capacity_MJ_per_m3_K": 3.8, "heat_carriers": {"median_free_path_nm": 27, "median_speed_km_per_s": 4.0, "median_lifetime_ps": 5.8, "percent_of_heat_capacity_that_carries_half_the_heat": 0.85}, "frequency_below_which_heat_is_carried_cm-1": {"50%": 102, "90%": 264}, "percent_of_heat_by_frequency_cm-1": {"0 to 50": 18, "50 to 100": 32, "100 to 150": 23, "150 to 200": 9, "200 to 250": 7, "250 to 300": 5, "300 to 350": 3, "over 350": 4}, "percent_of_heat_by_branch": {"1": 28, "2": 27, "3": 24, "4": 2, "5": 2, "6": 3, "7 to 30": 14}, "modes_that_carry_the_most_heat": [{"branch": 3, "at": "q = (0, 0, 1/9)", "equivalent_wavevectors": 2, "frequency_cm-1": 64, "speed_km_per_s": 8.0, "lifetime_ps": 28, "percent_of_heat": 3.2}, {"branch": 2, "at": "q = (1/11, 1/9, 1/9)", "equivalent_wavevectors": 2, "frequency_cm-1": 43, "speed_km_per_s": 4.5, "lifetime_ps": 70, "percent_of_heat": 2.4}, {"branch": 1, "at": "q = (1/11, 0, −1/9)", "equivalent_wavevectors": 2, "frequency_cm-1": 37, "speed_km_per_s": 4.0, "lifetime_ps": 88, "percent_of_heat": 2.3}, {"branch": 3, "at": "q = (1/11, 0, 0)", "equivalent_wavevectors": 2, "frequency_cm-1": 55, "speed_km_per_s": 7.6, "lifetime_ps": 24, "percent_of_heat": 2.1}, {"branch": 3, "at": "q = (0, 1/9, 1/9)", "equivalent_wavevectors": 2, "frequency_cm-1": 72, "speed_km_per_s": 8.1, "lifetime_ps": 18, "percent_of_heat": 2.1}, {"branch": 3, "at": "q = (1/11, 1/9, 0)", "equivalent_wavevectors": 2, "frequency_cm-1": 71, "speed_km_per_s": 8.1, "lifetime_ps": 17, "percent_of_heat": 2.0}, {"branch": 1, "at": "q = (0, 1/9, 0)", "equivalent_wavevectors": 2, "frequency_cm-1": 38, "speed_km_per_s": 3.9, "lifetime_ps": 65, "percent_of_heat": 1.6}, {"branch": 2, "at": "q = (0, 1/9, 0)", "equivalent_wavevectors": 2, "frequency_cm-1": 42, "speed_km_per_s": 4.3, "lifetime_ps": 50, "percent_of_heat": 1.6}], "heat_capacity_weighted_anharmonic_linewidth_percent_of_frequency": 1.9, "cubic_forces_at_classical_thermal_displacements_percent_of_harmonic": 20, "four_phonon_percent_of_heat_carrying_phonons_scattering": 8, "tunnelling_percent_of_conductivity": 5}, "structure": {"cell": {"a": 4.888, "b": 5.025, "c": 5.281, "alpha": 63.41, "beta": 89.2, "gamma": 62.83}, "sites": [["Mn", "2i", 0.1437, 0.2141, 0.4435], ["Cr", "2i", 0.3473, 0.8063, 0.037], ["O", "2i", 0.0512, 0.0017, 0.2532], ["O", "2i", 0.2695, 0.282, 0.7515], ["O", "2i", 0.4193, 0.3362, 0.2302]], "relaxed_in": "r²SCAN+U (U = 1.7 eV on Mn and 1 eV on Cr)", "starting_structure": "a calculated one from the Open Quantum Materials Database"}, "ground_state": {"method": "r²SCAN+U", "program": "dft", "energy_above_hull_meV_per_atom": 41, "magnetic_order": "antiferromagnetic", "kind_of_order_is_decided_in_this_method": false}, "notes_on_the_results": {"notes": ["The direction of the lowest principal value lies 23° from the normal to a and c.", "The conductivity would be 9% higher without four-phonon scattering, and 1% lower in the relaxation-time approximation.", "Our own correction for the longest sound waves, which phono3py's mesh samples poorly, gives 13% of the conductivity.", "The grains' walls are taken to scatter every phonon. The conductivity in grains includes 0.53 W/(m K) of tunnelling, which was calculated again with the walls' scattering added to the modes' widths. The values by axis within one grain include tunnelling.", "Tunnelling isn't calculated again for the mean values without four-phonon scattering and with one isotope of each element, but is held at 0.53 W/(m K).", "By the fitted force constants, the lowest optical mode at Γ is 184 cm⁻¹, with 77% of its kinetic energy on Mn and 15% on O (10% on O3); and the lowest mode of the waves that double the cell, at q = (0, 1/2, 0), is 126 cm⁻¹, moving the atoms mostly along c, with 45% of its kinetic energy on Mn, 29% on Cr and 26% on O (10% on O1). A mode can be low because its atoms are heavy, so these shares needn't show which atom is held most loosely.", "A separate calculation of its harmonic spectrum, by frozen waves, found no imaginary mode at its own wavevectors.", "The remaining notes are on the crystal's structure and ground state.", "The crystal's relaxation began in space group R-3 with 10 atoms in the primitive cell, and didn't keep that symmetry.", "The magnetic order is undecided, since the states that were compared may fill their orbitals differently.", "Against the structure on which the magnetic orders were first compared, the lowest one's relaxation strains the crystal by up to 6.0% and shifts atoms by up to 0.13 Å."]}, "run_times": {"this_property": ["Drawing of randomly displaced supercells: 2 s on 4 vCPUs (AMD EPYC).", "r²SCAN+U single point, 74 runs (spin-polarised): from 24 s (60 atoms, 12 k-points) to 2.1 min (100 atoms, 18 k-points) on 16 vCPUs, summing to 61 min.", "PBEsol+U single point, 4 runs (20 atoms, spin-polarised): from 10 s (24 k-points, light settings) to 26 s (60 k-points) on 4 vCPUs (AMD EPYC), summing to 67 s.", "PBEsol+U single point, 2 runs (spin-polarised): 22 s (10 atoms, 392 k-points) and 25 s (20 atoms, 192 k-points) on 16 vCPUs (AMD EPYC).", "PBEsol+U search for the lowest filling of the orbitals, 2 runs (20 atoms, 18 k-points, spin-polarised, light settings): 14 to 15 s each on 4 vCPUs (AMD EPYC).", "PBEsol+U relaxation (20 atoms, 60 k-points, spin-polarised, 7 steps): 21 s on 16 vCPUs (AMD EPYC).", "PBEsol+U single point with band energies, 3 runs (10 atoms, 392 k-points, spin-polarised): from 20 s (bands at 323 k-points) to 23 s (bands at 45 k-points) on 16 vCPUs (AMD EPYC), summing to 66 s.", "PBEsol+U DFPT permittivity and Born charges with their ground state (10 atoms, 252 k-points, further k-points of its own for the field's response, spin-polarised): 48 s on 16 vCPUs (Intel Xeon).", "phono3py and FourPhonon, phonon Boltzmann transport with three-phonon scattering and randomly sampled four-phonon processes, after a fit of force constants to given forces (10 atoms, 891 three-phonon q-points): 9.9 min on 16 vCPUs (AMD EPYC).", "Together these used 20 vCPU-hours."]}}